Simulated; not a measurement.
{"formula": "LaZn4Ga3", "space_group": "P4/mmm", "property": "optical response and colour of a metal", "method": {"name": "r²SCAN", "program": "dft", "known_error": "In our tests on 21 metals, its reflectance near 633 nm missed the measured one by 4 percentage points in the median, but by 19 to 28 in copper, TiN and AuAl₂, and in an earlier test by 38 in VN."}, "notes": ["The spectrum is that of independent particles, without local fields or spin–orbit coupling. The free electrons' damping isn't calculated, but taken as 0.1 eV. The transitions between bands are smeared by 0.1 eV, and their lifetimes, which would smooth peaks and dips, are left out.", "A reflectance is a flat surface's at normal incidence, and the colour is that of its mirror reflection in daylight. They and ε are means over polarisations. The film is free-standing and has that mean ε, and the sunlight is AM1.5G. The sphere is far smaller than the wavelength, and a value for a range is a mean over photon energy. The dip is the lowest clear local minimum from 390 to 750 nm, and its place is only rough.", "r²SCAN misplaces the f levels of La, so the transitions from or to them are unreliable.", "The lowest plasmon is taken as the first energy at which ε₁ rises through zero with an ε₂ under 2, or under 5 if that zero is sharp. The strongest peak of energy loss can lie far higher. Over 8 eV ε₁ often grazes zero, so the plasmon can be many eV wide, and another zero could have counted. Its energy hasn't been tested against measurement."], "values": {"unscreened_plasma_energy_of_free_electrons_eV": 5.39, "least_unscreened_plasma_energy_over_polarisations_eV": 4.21, "polarisation_of_plasmon_and_onset": "across c", "lowest_plasmon_eV": 13.3, "interband_onset_eV": null, "reflectance_percent": {"450 nm": 60, "550 nm": 56, "633 nm": 52, "650 nm": 51}, "permittivity_at_633_nm": {"ε1": 8.9, "ε2": 24}, "dip_in_reflectance": {"wavelength_nm": 740, "reflectance_percent": 46}, "interband_ε2": {"0.5 eV": 60, "0.75 eV": 40, "1 eV": 28, "1.25 eV": 18, "1.5 eV": 14, "2 eV": 24, "3 eV": 21, "5 eV": 6.6}, "colour_CIELAB": {"L*": 80, "a*": -2, "b*": -4, "C*": 4}, "sunlight_absorbed_by_an_opaque_piece_percent": 39, "daylight_through_a_10_nm_film_percent": 16, "width_of_hyperbolic_range_eV": 0.0, "absorption_of_a_small_sphere_in_water_um2_per_um3": {"400 to 700 nm": 10, "700 to 1350 nm": 6.6}, "mean_interband_ε2_from_800_to_2500_nm": 30}, "structure": {"cell": {"a": 4.31, "c": 7.975}, "sites": [["La", "1a", 0, 0, 0], ["Zn", "4i", 0, 0.5, 0.3257], ["Ga", "1b", 0, 0, 0.5], ["Ga", "2h", 0.5, 0.5, 0.1538]], "relaxed_in": "r²SCAN", "starting_structure": "a calculated one from the Alexandria database"}, "ground_state": {"method": "r²SCAN", "program": "dft", "energy_above_hull_meV_per_atom": 14, "magnetic_order": "none"}, "notes_on_the_results": {"notes": ["The free electrons' plasma energy is 5.39 eV (5.9 across c and 4.2 along c). The plasmon is given for light polarised across c, where the crystal conducts best. That polarisation's ε₁ first rises through zero at 1.56 eV, but with an ε₂ of 14 that is too damped to count as a plasmon. The lowest zero that is sharp, or has little loss, is the plasmon at 13.30 eV.", "Up to 8 eV, the mean ε₂ of the transitions between bands has a local peak of 27 at 2.3 eV. For light polarised across c, the ε₂ of the transitions between bands is already over 1 at 0.3 eV, the lowest energy that is looked at, so no onset is given. A clear window, in which it stays under 1 just above the plasmon, is looked for only where the plasmon lies under 5 eV.", "At 633 nm, depending on the polarisation, it reflects 53% across c and 50% along c, a contrast of 3 points.", "Between 0.5 and 5 eV, a small sphere of it in water absorbs with its most prominent peak at 1.52 eV, where its cross-section for each volume is 11 μm² per μm³ and ε is −1.9 + 14i for the polarisation that absorbs most. By 5 eV that cross-section has risen further, to 61. The sphere's plasmon needs ε₁ near −3.5 and a small ε₂.", "From 2.33 eV to 2.84 eV, ε₁ is negative for one polarisation and positive for another, and that is the widest of several such stretches. But to count as hyperbolic it has to be larger in size than ε₂ in both, and no such range is 0.05 eV wide. Within that stretch it comes nearest at 2.53 eV, where ε is −5.3 + 27i across c and 4.6 + 23i along c."]}, "run_times": {"this_property": ["r²SCAN single point with independent-particle optics (8 atoms, 392 k-points, 196-point k-mesh for the optics, 106 bands, k·p interpolation between the k-points): 49 s on 4 vCPUs (AMD EPYC)."]}}